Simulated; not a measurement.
{"material": "amorphous Si₅₂Al₃₅B₁₃ oxide", "family": "silicate glasses and oxynitrides", "design": {"base": "Si", "second": "Al", "second_percent": 35, "third": "B", "third_percent": 13, "fourth": null, "fourth_percent": 0, "nitrogen": 0}, "nominal_atomic_percent": {"Al": 12.68, "B": 4.71, "O": 63.77, "Si": 18.84}, "method": "One cell of this glass, which learned potentials quenched from the melt and DFT then relaxed. One cell's values scatter about the glass's. Springs kept the hot anions from pairing. So fast a quench leaves more disorder than a real glass has, and the composition may really crystallise or unmix. VASP then calculated the cells in r²SCAN+rVV10 at one k-point, without spin. A learned potential proposes how the ions follow a strain or a field, and directions in which it slides are pinned. That can leave one cell's modulus a fifth too high. The moduli are Voigt's averages, an upper bound. Neighbours are counted within 1.32 times the cation's usual distance to its three nearest anions, and their means are over the cations. The mean bond length averages each kind of bond's median. The formation energy is from the elements' crystals and molecules, with no correction. The electrons' responses are plain r²SCAN's. The spectrum is of independent electrons on a finer mesh, with the empty bands raised by HSE06's shift. Tauc's line is fitted where α is 30,000 to 200,000 per cm, and no gap is given where it ends well below the cells' lowest transitions. The index is at 633 nm, from ε∞ in a finite field, with that spectrum's dispersion.", "check_against_measurements": {"summary": "Against measurements on dense films and bulk glasses of oxides and oxynitrides, this method's mean error, and its root-mean-square error in a change, were: density 1% low and 5% (45 cases); Young's modulus 18% low and 21% (29 cases); index 1% high and 3% (34 cases); dielectric constant κ 3% low and 37% (76 cases); Tauc gap 13% low and 23% (31 cases, and 1 with no value). Over amorphous materials of all sorts, they were 1% high and 2% for 50 bond lengths, and 1% high and 13% for 53 coordination numbers. No formation energy or thermal conductivity was compared.", "properties": {"density": {"bar": "met", "least_change_taken_as_resolved": "12%"}, "Young's modulus": {"bar": "missed, with an error in a change of 21% (23% among films), against a bar of 11% and 64% for predicting no change", "least_change_taken_as_resolved": "26%"}, "refractive index": {"bar": "missed, with an error in a change of 4.1% among films, against a bar of 3.5% and 19% for predicting no change", "least_change_taken_as_resolved": "7%"}, "dielectric constant κ": {"bar": "missed, with an error in a change of 37% (45% among films), against a bar of 15% and 90% for predicting no change", "least_change_taken_as_resolved": "57%"}, "Tauc gap": {"bar": "missed, with an error in a change of 23%, against a bar of 9% and 39% for predicting no change", "least_change_taken_as_resolved": "26%"}, "mean bond length": {"bar": "missed, with an error in a change of 2.7% among films, against a bar of 2% and 22% for predicting no change", "least_change_taken_as_resolved": "4%"}, "mean coordination number": {"bar": "missed, with an error in a change of 13% (15% among films), against a bar of 10% and 69% for predicting no change", "least_change_taken_as_resolved": "17%"}}}, "atoms_in_the_cell": {"Al": 13, "B": 5, "O": 65, "Si": 19}, "density_g_per_cm3": 2.323, "youngs_modulus_gpa": 71.781, "mean_coordination": 4.0, "mean_bond_length_angstrom": 1.662, "formation_energy_ev_per_atom": -2.938, "static_dielectric_constant": 4.646, "refractive_index": 1.501, "tauc_gap_ev": 6.681, "bulk_modulus_gpa": 42.993, "shear_modulus_gpa": 29.377, "electronic_dielectric_constant": 2.226, "hse06_gap_between_levels_at_gamma_ev": 5.824, "failures": [], "structure_from_the_learned_potential": {"cubic_cell_side_angstrom": 11.234, "positions_angstrom": {"Al": [[4.16, 3.529, 2.0], [4.214, 1.087, 8.957], [3.81, 7.943, 5.278], [7.211, 8.565, 9.447], [1.791, 8.375, 6.916], [1.458, 3.279, 2.503], [9.686, 4.827, 8.885], [7.433, 2.978, 8.034], [3.418, 8.432, 9.706], [7.674, 3.847, 5.539], [8.267, 6.833, 6.77], [3.061, 5.724, 0.008], [10.081, 10.001, 10.474]], "B": [[6.318, 10.784, 7.799], [2.216, 3.196, 11.17], [3.014, 8.373, 1.265], [7.359, 5.157, 10.133], [9.674, 9.038, 2.013]], "O": [[0.386, 10.266, 9.723], [7.27, 1.658, 9.036], [3.099, 6.974, 6.798], [8.336, 9.032, 2.301], [2.632, 4.675, 2.67], [9.958, 5.861, 3.648], [10.564, 4.171, 5.581], [5.327, 4.82, 2.23], [5.281, 2.233, 1.719], [11.135, 3.507, 3.143], [7.659, 5.332, 6.32], [1.159, 6.704, 3.441], [6.741, 6.997, 1.696], [1.93, 0.884, 4.983], [9.118, 0.168, 10.225], [4.292, 1.984, 5.295], [7.171, 4.756, 0.172], [6.251, 3.104, 6.625], [4.963, 5.587, 8.263], [6.818, 0.581, 0.206], [5.192, 8.203, 9.43], [3.238, 9.122, 2.369], [8.126, 8.087, 5.537], [2.922, 6.949, 1.466], [2.944, 8.876, 0.045], [5.183, 0.231, 7.825], [1.084, 10.955, 7.23], [2.028, 2.898, 9.831], [10.581, 3.578, 8.116], [6.944, 10.397, 9.046], [3.334, 6.67, 9.721], [2.442, 9.149, 8.448], [10.79, 1.567, 6.122], [4.958, 5.993, 11.198], [10.482, 8.466, 2.997], [10.036, 5.128, 10.512], [6.896, 10.35, 6.646], [3.746, 6.746, 4.03], [9.289, 8.73, 9.318], [2.357, 4.768, 8.02], [7.934, 4.334, 9.115], [9.564, 6.442, 8.033], [7.181, 8.858, 11.167], [8.524, 3.677, 4.054], [1.411, 2.706, 0.872], [0.116, 7.263, 9.92], [10.813, 6.603, 1.278], [4.127, 11.192, 3.636], [4.386, 11.135, 0.998], [2.935, 2.334, 3.065], [3.962, 2.645, 7.946], [4.061, 4.512, 6.122], [8.614, 2.812, 6.714], [2.696, 0.358, 9.208], [1.381, 5.346, 11.125], [5.416, 8.402, 5.671], [2.465, 8.996, 5.487], [4.777, 1.743, 10.401], [1.637, 2.337, 7.184], [7.164, 7.97, 7.725], [6.871, 6.387, 9.708], [3.392, 3.921, 0.317], [5.812, 9.41, 2.302], [10.198, 9.493, 0.871], [0.145, 8.166, 7.434]], "Si": [[3.614, 5.544, 7.33], [6.126, 5.635, 1.138], [10.448, 7.747, 8.666], [2.35, 3.196, 8.318], [4.43, 10.248, 2.335], [1.575, 10.577, 8.75], [3.324, 1.23, 4.213], [2.642, 6.271, 3.022], [1.077, 1.057, 6.343], [7.587, 0.441, 10.032], [10.035, 4.283, 4.018], [5.138, 6.549, 9.595], [10.892, 6.928, 2.86], [4.633, 3.036, 6.437], [5.327, 1.163, 0.548], [11.207, 6.073, 11.054], [6.851, 8.768, 6.245], [7.011, 8.615, 1.507], [10.256, 3.007, 6.651]]}}, "structure_relaxed_by_dft": {"cubic_cell_side_angstrom": 11.225, "positions_angstrom": {"Al": [[4.149, 3.531, 2.003], [4.215, 1.086, 8.95], [3.821, 7.947, 5.274], [7.204, 8.556, 9.437], [1.798, 8.366, 6.903], [1.455, 3.265, 2.509], [9.678, 4.82, 8.879], [7.417, 2.978, 8.034], [3.424, 8.421, 9.683], [7.658, 3.843, 5.536], [8.263, 6.824, 6.761], [3.062, 5.719, 0.012], [10.073, 9.984, 10.465]], "B": [[6.316, 10.78, 7.787], [2.222, 3.187, 11.161], [3.003, 8.363, 1.257], [7.361, 5.156, 10.133], [9.667, 9.038, 2.016]], "O": [[0.388, 10.24, 9.723], [7.26, 1.655, 9.032], [3.115, 6.975, 6.792], [8.324, 9.056, 2.304], [2.628, 4.667, 2.668], [9.935, 5.863, 3.643], [10.554, 4.183, 5.578], [5.314, 4.824, 2.24], [5.273, 2.238, 1.727], [11.129, 3.515, 3.145], [7.645, 5.328, 6.318], [1.155, 6.699, 3.447], [6.753, 6.994, 1.706], [1.922, 0.876, 4.978], [9.104, 0.15, 10.217], [4.286, 1.976, 5.295], [7.168, 4.758, 0.183], [6.244, 3.097, 6.623], [4.967, 5.569, 8.261], [6.804, 0.577, 0.211], [5.194, 8.199, 9.41], [3.216, 9.124, 2.358], [8.145, 8.08, 5.527], [2.914, 6.938, 1.468], [2.942, 8.853, 0.028], [5.175, 0.235, 7.809], [1.067, 10.953, 7.24], [2.03, 2.901, 9.818], [10.593, 3.582, 8.112], [6.927, 10.387, 9.042], [3.34, 6.657, 9.712], [2.431, 9.134, 8.437], [10.773, 1.572, 6.113], [4.96, 5.998, 11.2], [10.467, 8.461, 3.007], [10.01, 5.137, 10.507], [6.915, 10.348, 6.642], [3.743, 6.747, 4.029], [9.283, 8.716, 9.311], [2.35, 4.767, 7.998], [7.925, 4.331, 9.113], [9.55, 6.431, 8.026], [7.178, 8.845, 11.157], [8.507, 3.673, 4.052], [1.426, 2.693, 0.877], [0.118, 7.255, 9.912], [10.812, 6.602, 1.282], [4.128, 11.181, 3.635], [4.367, 11.138, 0.993], [2.933, 2.334, 3.071], [3.962, 2.649, 7.944], [4.057, 4.507, 6.109], [8.606, 2.827, 6.724], [2.703, 0.348, 9.205], [1.382, 5.338, 11.113], [5.426, 8.408, 5.66], [2.485, 9.009, 5.49], [4.769, 1.756, 10.392], [1.644, 2.331, 7.167], [7.168, 7.966, 7.712], [6.878, 6.392, 9.707], [3.398, 3.925, 0.315], [5.791, 9.399, 2.282], [10.196, 9.469, 0.866], [0.153, 8.139, 7.419]], "Si": [[3.618, 5.538, 7.321], [6.125, 5.634, 1.153], [10.443, 7.733, 8.653], [2.344, 3.194, 8.306], [4.413, 10.244, 2.327], [1.574, 10.564, 8.75], [3.317, 1.222, 4.214], [2.638, 6.264, 3.024], [1.065, 1.052, 6.333], [7.574, 0.434, 10.026], [10.017, 4.283, 4.013], [5.143, 6.541, 9.59], [10.879, 6.924, 2.865], [4.627, 3.03, 6.433], [5.319, 1.171, 0.55], [11.198, 6.068, 11.049], [6.867, 8.769, 6.23], [7.006, 8.613, 1.509], [10.248, 3.014, 6.646]]}}, "run_times": ["melt and quench on the learned potential PET-MAD-S 1.6, 6 runs (97 to 102 atoms): 4,353 to 7,161 s each on 4 vCPUs (AMD EPYC, Intel Xeon).", "r²SCAN+rVV10 relaxation in VASP, 6 runs (97 to 102 atoms): 160 to 414 s each on 16 vCPUs (AMD EPYC, Intel Xeon).", "r²SCAN response to a field in VASP, 4 runs (97 to 102 atoms): 748 to 1,734 s each on 16 vCPUs (AMD EPYC, Intel Xeon).", "r²SCAN response to a field in VASP (again, by damped steps, as the Born charges had missed their sum rule), 3 runs (102 atoms): 1,578 to 2,540 s each on 16 vCPUs (AMD EPYC).", "r²SCAN+rVV10 force constants in VASP, 4 runs (97 to 102 atoms): 486 to 715 s each on 16 vCPUs (AMD EPYC).", "r²SCAN+rVV10 elastic constants in VASP, 6 runs (97 to 102 atoms): 672 to 2,057 s each on 16 vCPUs (AMD EPYC, Intel Xeon).", "HSE06 levels in VASP, 4 runs (97 to 102 atoms): 112 to 186 s each on 16 vCPUs (AMD EPYC, Intel Xeon).", "r²SCAN optical spectrum in VASP, 4 runs (97 to 102 atoms): 399 to 423 s each on 16 vCPUs (AMD EPYC, Intel Xeon)."]}